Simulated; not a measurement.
{"formula": "Ge3Ir2S3", "space_group": "R-3", "property": "point defect", "of": {"defect": "Cl on S's site", "site": ["S", "18f", 0.0251, 0.1881, 0.8348]}, "method": {"name": "HSE06 supercell at one k-point, with the atoms held where r²SCAN left them after a search in PBEsol, and corrected for its size", "program": "VASP 6.6.1, with our DFT code for the band gap and the permittivities, our DFT code for the step to the valence-band top, and pydefect 0.10.1 for the correction", "known_error": "Twenty donors' levels were 0.13 eV from measured ones on average, but the eight deeper than 0.1 eV were 0.3 off and the worst 1.2. Any check of this hybrid's levels against measurement, here or in the notes, used r²SCAN's step from the supercell's highest filled level to the valence-band top. None was repeated with the hybrid's own step, which is used here. That step is calculated in our DFT code, and is taken to be the same in VASP."}, "notes": ["Only the nearest neighbours are listed, so longer bonds may be left out.", "The remaining notes are on the crystal's structure and ground state.", "The gap in r²SCAN is typically 20 to 30% too narrow, by our tests."], "caution": "Some of these results are doubtful; see the notes after them.", "values": {"host_band_gap_eV": 1.59, "stable_charges": [1, 0, -1], "transition_levels": [{"charges": "+1/0", "above_valence_band_eV": 1.12, "below_conduction_band_eV": 0.47}, {"charges": "0/-1", "above_valence_band_eV": 1.18, "below_conduction_band_eV": 0.41}]}, "structure": {"cell": {"a": 11.768, "c": 14.482}, "sites": [["Ge", "18f", 0.0168, 0.1781, 0.3399], ["Ge", "18f", 0.0588, 0.6, 0.6027], ["Ir", "6c", 0, 0, 0.2482], ["Ir", "18f", 0.0004, 0.4987, 0.7528], ["S", "18f", 0.0251, 0.1881, 0.8348], ["S", "18f", 0.0508, 0.596, 0.0958]], "relaxed_in": "r²SCAN", "starting_structure": "a calculated one from the Open Quantum Materials Database"}, "ground_state": {"method": "r²SCAN", "program": "our DFT code", "energy_above_hull_meV_per_atom": 0, "magnetic_order": "none"}, "notes_on_the_results": {"notes": ["Charges from +1 to −1 were calculated, in a supercell of 64 atoms whose images lie 11.8 Å apart. There, at one mean-value k-point, away from Γ, VASP relaxed 13 defect structures with PBEsol, and then, with r²SCAN, the best at each charge that the defect held. A relaxation stops, often at its first step in the second functional, once it is predicted to gain under 4 meV more in the first or 8 meV in the second, and that gain is counted. One that runs out of steps may have up to 50 meV left. The size correction (after Kumagai and Oba) uses a static permittivity of 16.6 to 17.0 by axis. Of two sites it is on the one that is lowest at a charge of +1, by 0.03 eV in PBEsol. Its other charges were started only there, and on another site its levels may differ.", "VASP then ran HSE06 on three of the defect's structures and on the perfect cell, with the atoms held. Those are the states that were stable in r²SCAN or might become so, and the hybrid hasn't tested any other charge. The valence-band top is the perfect cell's highest level, moved by HSE06's own step from its k-point to the true top, and the gap of 1.6 eV is HSE06's by our DFT code. These values leave out spin–orbit coupling, which hardly changes the ground state's gap. The step from the perfect cell's highest filled level to the valence-band top is 0.73 eV, by two HSE06 runs in our DFT code on r²SCAN's structures: the perfect supercell at its one k-point, and the crystal's own cell on a k-mesh. Having only one k-point shifts that level, usually downwards through the exact exchange, and counting the step from it cancels that error.", "As the Fermi level rises through the gap, the defect's charge goes from +1 to 0, then −1. (+1/0) lies 1.12 eV above the valence-band top and 0.47 eV below the conduction-band bottom. (0/−1) lies 1.18 eV above the valence-band top and 0.41 eV below the conduction-band bottom.", "At a charge of +1, it has 2 Ir at 2.46 to 2.49 Å and 2 Ge at 2.48 to 2.87 Å, where S had 2 Ge at 2.37 to 2.57 Å and 2 Ir at 2.40 to 2.43 Å. At a charge of 0, with one unpaired electron and 31% of the atoms' spin on one Ge, it has 1 Ge at 2.45 Å and 2 Ir at 2.45 to 2.48 Å, where S had 2 Ge at 2.37 to 2.57 Å and 2 Ir at 2.40 to 2.43 Å (of which 1 Ge is now 3.20 Å away). At a charge of −1, it has 1 Ge at 2.44 Å and 2 Ir at 2.45 to 2.48 Å, where S had 2 Ge at 2.37 to 2.57 Å and 2 Ir at 2.40 to 2.43 Å (of which 1 Ge is now 3.67 Å away), and one Ge atom has moved 1.0 Å away from the defect's site.", "The charge 0 is stable by only 0.03 eV, which is within this method's error, so it may not be stable at all."]}, "run_times": {"this_property": ["Our DFT code, HSE06 single point with band energies (32 atoms, 32 k-points, bands at 1 k-point): 3.4 min on 32 vCPUs (AMD EPYC).", "Our DFT code, r²SCAN single point with band energies (32 atoms, 32 k-points, bands at 4 k-points): 11 s on 16 vCPUs (AMD EPYC).", "Our DFT code, r²SCAN DFPT Γ-point phonons, permittivity and Born charges with their ground state (32 atoms, 54 k-points, further k-points of its own for the field's response): 12 s on one H100 GPU.", "pydefect, finite-size charge corrections, 14 runs: 2 to 3 s each on 4 vCPUs (AMD EPYC), summing to 36 s.", "Our DFT code, HSE06 single point of the perfect supercell for the step to the valence-band top (64 atoms, 1 k-point): 36 s on 16 vCPUs (Intel Xeon).", "Our DFT code, HSE06 single point with band edges for the step to the valence-band top (32 atoms, 27 k-points): 57 s on 16 vCPUs (Intel Xeon).", "Its runs, timed or not, include those on the perfect crystal, and the semilocal search for the defect's structures."]}}